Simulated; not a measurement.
{"formula": "Ba2MgP2", "space_group": "Cmc2_1", "property": "Raman spectrum", "method": {"name": "harmonic modes at Γ, from force constants by displacements in r²SCAN+rVV10, and Born charges and Raman tensors by perturbation theory in r²SCAN, with Placzek's formula for a powder's areas at 532 nm and 300 K, off resonance", "program": "The DFT code, with our own scripts for the modes, their symmetries and their areas", "known_error": "In our tests on 40 insulators, half of 110 measured Raman lines were met within 1.4%, and nine in ten within 7%; the line of largest area was the one that is measured strongest in 8 of 10 crystals (whose spectra we took from memory), and no efficiency was set against a measured one."}, "notes": ["Strongest means of largest area. Widths aren't calculated, and a narrow line may stand taller.", "Only a few kinds of bond are examined in naming a mode's motion, so it may also stretch others.", "Stability away from Γ wasn't calculated.", "The remaining notes are on the crystal's structure and ground state.", "The gap in r²SCAN+rVV10 is typically 20 to 30% too narrow, by our tests."], "caution": "Some of these results are doubtful; see the notes after them.", "values": {"lines_allowed_by_symmetry": 27, "strongest_line_cm-1": 89, "strongest_line_percent_of_area": 35, "strongest_line_efficiency_1e-9_per_cm_per_sr": 1100, "total_efficiency_1e-9_per_cm_per_sr": 3200, "lines": [{"frequency_cm-1": 62, "symmetry": "A2", "area_percent_of_strongest": 5, "kinetic_energy_and_motion": "Ba 98%"}, {"frequency_cm-1": 65, "symmetry": "B1", "area_percent_of_strongest": 4, "kinetic_energy_and_motion": "Ba 97%"}, {"frequency_cm-1": 70, "symmetry": "A1", "area_percent_of_strongest": 10, "kinetic_energy_and_motion": "Ba 88%"}, {"frequency_cm-1": 74, "symmetry": "B2", "area_percent_of_strongest": "<1", "kinetic_energy_and_motion": "Ba 85%"}, {"frequency_cm-1": 82, "symmetry": "A1", "area_percent_of_strongest": 13, "kinetic_energy_and_motion": "Ba 93%"}, {"frequency_cm-1": 84, "symmetry": "A2", "area_percent_of_strongest": 20, "kinetic_energy_and_motion": "Ba 99%"}, {"frequency_cm-1": 89, "symmetry": "A1", "area_percent_of_strongest": 100, "kinetic_energy_and_motion": "Ba 96%"}, {"frequency_cm-1": 106, "symmetry": "B2", "area_percent_of_strongest": 2, "kinetic_energy_and_motion": "Ba 95%"}, {"frequency_cm-1": 118, "symmetry": "B2", "area_percent_of_strongest": "<1", "kinetic_energy_and_motion": "Ba 95%"}, {"frequency_cm-1": 145, "symmetry": "B2", "area_percent_of_strongest": 11, "kinetic_energy_and_motion": "P 68%, Ba 18%"}, {"frequency_cm-1": 152, "symmetry": "A2", "area_percent_of_strongest": 8, "kinetic_energy_and_motion": "P 64%, Mg 34%"}, {"frequency_cm-1": 153, "symmetry": "B1", "area_percent_of_strongest": 8, "kinetic_energy_and_motion": "P 53%, Mg 26%, Ba 22%"}, {"frequency_cm-1": 156, "symmetry": "A1", "area_percent_of_strongest": 19, "kinetic_energy_and_motion": "P 40%, Mg 35%, Ba 25%"}, {"frequency_cm-1": 165, "symmetry": "A1", "area_percent_of_strongest": 19, "kinetic_energy_and_motion": "Mg 52%, P 44%"}, {"frequency_cm-1": 190, "symmetry": "B2", "area_percent_of_strongest": "<1", "kinetic_energy_and_motion": "Mg 53%, P 25%, Ba 22%"}, {"frequency_cm-1": 192, "symmetry": "A2", "area_percent_of_strongest": 2, "kinetic_energy_and_motion": "P 99%"}, {"frequency_cm-1": 192, "symmetry": "B1", "area_percent_of_strongest": 4, "kinetic_energy_and_motion": "P 92%"}, {"frequency_cm-1": 195, "symmetry": "A1", "area_percent_of_strongest": 14, "kinetic_energy_and_motion": "P 87%"}, {"frequency_cm-1": 206, "symmetry": "A1", "area_percent_of_strongest": 7, "kinetic_energy_and_motion": "P 79%, Mg 18%; stretches Mg–P"}, {"frequency_cm-1": 230, "symmetry": "B2", "area_percent_of_strongest": 8, "kinetic_energy_and_motion": "P 96%"}, {"frequency_cm-1": 240, "symmetry": "A1", "area_percent_of_strongest": "<1", "kinetic_energy_and_motion": "P 78%, Mg 20%"}, {"frequency_cm-1": 243, "symmetry": "B2", "area_percent_of_strongest": 3, "kinetic_energy_and_motion": "P 73%, Mg 23%"}, {"frequency_cm-1": 248, "symmetry": "B2", "area_percent_of_strongest": "<1", "kinetic_energy_and_motion": "P 81%, Mg 19%; stretches Mg–P"}, {"frequency_cm-1": 269, "symmetry": "B2", "area_percent_of_strongest": 3, "kinetic_energy_and_motion": "Mg 68%, P 31%; stretches Mg–P"}, {"frequency_cm-1": 287, "symmetry": "A1", "area_percent_of_strongest": 16, "kinetic_energy_and_motion": "Mg 59%, P 38%; stretches Mg–P"}, {"frequency_cm-1": 288, "symmetry": "A2", "area_percent_of_strongest": "<1", "kinetic_energy_and_motion": "Mg 65%, P 34%; stretches Mg–P"}, {"frequency_cm-1": 288, "symmetry": "B1", "area_percent_of_strongest": 2, "kinetic_energy_and_motion": "Mg 64%, P 35%; stretches Mg–P"}], "optical_modes_by_where_symmetry_allows_them": {"Raman": "5A2", "Raman and infrared": "9A1 + 4B1 + 9B2"}, "mean_electronic_permittivity": 7.56}, "structure": {"cell": {"a": 4.468, "b": 16.898, "c": 8.002}, "sites": [["Ba", "4a", 0, 0.0445, 0], ["Ba", "4a", 0, 0.2033, 0.3273], ["Mg", "4a", 0, 0.4074, 0.1397], ["P", "4a", 0, 0.1674, 0.7097], ["P", "4a", 0, 0.4458, 0.8061]], "relaxed_in": "r²SCAN+rVV10", "starting_structure": "a calculated one, made by putting other elements into a structure from the Materials Project or the Crystallography Open Database and relaxing it with the learned potential PET-OMat"}, "ground_state": {"method": "r²SCAN+rVV10", "program": "dft", "energy_above_hull_meV_per_atom": 0, "magnetic_order": "none"}, "notes_on_the_results": {"notes": ["In the vibration at 89 cm⁻¹, with the largest move of an atom taken as 0.1 Å, the first-order changes of length include 0.00 to +0.04 Å for Mg–P (2.63 to 2.82 Å long, and changing most at 2.75) and −0.07 to +0.04 Å for Ba–P (3.12 to 3.37 Å long, and changing most at 3.12).", "For the three strongest lines, the sites with at least 15% of the kinetic energy are: Ba2 (54%) and Ba1 (42%) in the A1 line at 89 cm⁻¹; Ba1 (95%) in the A2 line at 84 cm⁻¹; Mg (35%) and P2 (26%) in the A1 line at 156 cm⁻¹. An element's sites are numbered in the structure's order.", "With a least direct gap of only 1.41 eV in r²SCAN+rVV10, the Raman strengths are rough, and in our test a gap of 1.2 eV gave ZnO the wrong strongest line. They grow fast as a gap narrows, so any error in the gap shows in them, and a laser of 2.33 eV that is near the real gap, or above it, gives other strengths, by resonance.", "Polar modes are given at their transverse frequencies, with only the Raman area that is scattered within about 15 cm⁻¹ of those. Their longitudinal and oblique waves scatter at other frequencies, up to 335 cm⁻¹, and are left out of the lines, the total and the shares."]}, "run_times": {"this_property": ["r²SCAN+rVV10 finite-difference Γ-point phonons with their ground state (10 atoms, 80 k-points): 95 s on 16 vCPUs (AMD EPYC).", "r²SCAN DFPT permittivity and Born charges with their ground state (10 atoms, 80 k-points, further k-points of its own for the field's response): 37 s on 16 vCPUs (AMD EPYC).", "r²SCAN DFPT Raman tensors and χ⁽²⁾ with their ground state (10 atoms, 75 k-points, 405-point k-mesh for the density and further k-points of its own for the field's response): 4.6 min on 16 vCPUs (AMD EPYC).", "Together these used 1.8 vCPU-hours."]}}